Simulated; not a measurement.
{"formula": "NaGaH4", "space_group": "Cmcm", "property": "electric field gradients and quadrupole couplings", "method": {"name": "r²SCAN", "program": "dft", "known_error": "In our tests on 74 crystals, 83 quadrupole couplings of various elements lay typically 10% from the measured ones, and within 25% four times in five, though small ones can be far off."}, "notes": ["The gradients are for atoms at rest. Vzz is the tensor's principal value of largest size. A coupling is the size of eQVzz/h, for the isotope's tabulated quadrupole moment Q (Stone, IAEA, INDC(NDS)-0833, 2021). A site's number counts its element's sites in the structure's order.", "Our tests had no ²H.", "The remaining notes are on the crystal's structure and ground state.", "The gap in r²SCAN is typically 20 to 30% too narrow, by our tests."], "values": {"sites": {"Na": {"Vzz_1e21_V_per_m2": -0.24, "asymmetry": 0.78, "isotope": "23Na", "quadrupole_coupling_size_MHz": 0.592, "highest_NQR_line_MHz": 0.325}, "Ga": {"Vzz_1e21_V_per_m2": 1.45, "asymmetry": 0.79, "Vzz_axis": "along c", "isotope": "69Ga", "quadrupole_coupling_size_MHz": 5.99, "highest_NQR_line_MHz": 3.29}, "H1": {"Vzz_1e21_V_per_m2": 1.11, "asymmetry": 0.12, "isotope": "2H", "quadrupole_coupling_size_MHz": 0.076, "highest_NQR_line_MHz": 0.06}, "H2": {"Vzz_1e21_V_per_m2": 1.01, "asymmetry": 0.19, "isotope": "2H", "quadrupole_coupling_size_MHz": 0.069, "highest_NQR_line_MHz": 0.055}}}, "structure": {"cell": {"a": 6.988, "b": 6.335, "c": 7.046}, "sites": [["Na", "4c", 0, 0.1545, 0.25], ["Ga", "4c", 0, 0.6572, 0.25], ["H", "8f", 0, 0.1924, 0.5709], ["H", "8g", 0.183, 0.51, 0.25]], "relaxed_in": "r²SCAN", "starting_structure": "a measured one from the Crystallography Open Database"}, "ground_state": {"method": "r²SCAN", "program": "dft", "energy_above_hull_meV_per_atom": 0, "magnetic_order": "none"}, "notes_on_the_results": {"notes": ["By Löwdin's projections, Ga's p orbital along the axis of Vzz holds 0.68 electrons, and the two across it 0.73 each on average. These counts move charge from anions to cations, so they compare only between sites with like neighbours, and to about 0.03 electron. In our tests an imbalance of under 0.2 electron followed the gradient poorly."]}, "run_times": {"this_property": ["r²SCAN single point with electric field gradients (12 atoms, 256 k-points): 6 s on 4 vCPUs (AMD EPYC).", "r²SCAN single point (12 atoms, 256 k-points): 7 s on 4 vCPUs (AMD EPYC).", "Together these used 52 vCPU-seconds."]}}